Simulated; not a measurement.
{"formula": "ZnGaSn", "space_group": "F-43m", "property": "orbital make-up of the electronic states", "method": {"name": "r²SCAN, with Löwdin's projections of the states", "program": "our DFT code", "known_error": "In our tests on 61 crystals, our DFT code and VASP agreed within 0.05 eV on a centre and 1 point on a share nine times in ten, but another choice of orbitals often changes a share by 10 to 60% of itself, and typically moves a centre by 0.1 eV, or by 0.3 for an early metal's d and 0.7 for a metal's p."}, "notes": ["Our DFT code projects the states on free atoms' orbitals, made orthogonal by Löwdin's method, and our own script averages over energy, so counts and shares are approximate.", "A shell's centre is the mean energy of the middle 80% of its filled states, over all its element's atoms, and its marks are the means around their 10% and 90% points. Its count includes its share of the bonds, so a formally empty shell has one too.", "In our tests against measurement (in arXiv:1505.05245 and arXiv:2007.11150), r²SCAN put the d states of Zn and Cd 1.6 to 3.2 eV too high.", "Energies are from the Fermi level, and states are counted down to −17 eV. A shell may have gaps between its marks, so its centre is a mean and needn't be a level. Weight in a distant band can pull a mark far out, and the centre too.", "Densities of states are of both spins, and are converged to about 5%, except beside narrow peaks and in dips. Those at the Fermi level are averaged over about 0.1 eV, so beside a steep edge they take in its tail.", "The rest of the states lies in shells that aren't named, such as most elements' outer s, or in no orbital, as between the atoms. Most metals' empty p shells aren't projected on, so their neighbours' counts and shares take in part of that weight.", "These states are calculated without spin–orbit coupling, which would split Sn 5p.", "The remaining notes are on the crystal's structure and ground state.", "r²SCAN puts grey tin, the reference for Sn, about 0.1 eV per atom too far below white tin, the metal (against the real difference in Mehl et al., arXiv:2010.07168). So a metal's formation energy can be about 0.1 eV too high for each Sn atom, as our fit to measured intermetallics also finds, with a wide scatter. That changes its energy above the hull only where elemental Sn is a competing phase."], "structure": {"cell": {"a": 6.36}, "sites": [["Zn", "4a", 0, 0, 0], ["Ga", "4c", 0.25, 0.25, 0.25], ["Sn", "4d", 0.75, 0.75, 0.75]], "relaxed_in": "r²SCAN", "starting_structure": "a calculated one from the Alexandria database"}, "values": {"filled_shells": {"Zn 3d": {"electrons_per_atom": 9.9, "centre_eV": -7.97, "lower_mark_eV": -8.3, "upper_mark_eV": -7.7}, "Ga 4s": {"electrons_per_atom": 1.5, "centre_eV": -5.65, "lower_mark_eV": -9.5, "upper_mark_eV": -1.2}, "Ga 4p": {"electrons_per_atom": 2.1, "centre_eV": -3.85, "lower_mark_eV": -9.0, "upper_mark_eV": -0.7}, "Sn 5s": {"electrons_per_atom": 1.6, "centre_eV": -7.16, "lower_mark_eV": -10.1, "upper_mark_eV": -2.2}, "Sn 5p": {"electrons_per_atom": 2.8, "centre_eV": -3.42, "lower_mark_eV": -7.8, "upper_mark_eV": -0.7}}, "states_at_the_fermi_level_per_eV_per_atom": 0.36, "mean_states_per_eV_per_atom_in_ranges_from_the_fermi_level": {"−1.5 to 0 eV": 0.36, "−0.3 to 0 eV": 0.35, "0 to 0.3 eV": 0.46, "0 to 1.5 eV": 0.34}, "shares_at_the_fermi_level_percent": {"Sn 5p": 40, "Ga 4p": 24, "Ga 4s": 16, "Sn 5s": 7, "Zn 3d": 2, "the rest": 11}, "states_at_the_fermi_level_per_eV_per_atom_of_its_element": {"Zn 3d": 0.017, "Ga 4s": 0.17, "Ga 4p": 0.26, "Sn 5s": 0.081, "Sn 5p": 0.44}}, "ground_state": {"method": "r²SCAN", "program": "our DFT code", "energy_above_hull_meV_per_atom": 118, "magnetic_order": "none"}, "notes_on_the_results": {"notes": ["Within 1.5 eV of the Fermi level the density of states, per eV and atom and averaged over about 0.1 eV, is highest (0.55) at +1.45 eV. Within 1.5 eV of the Fermi level it is lowest (0.061) at +0.90 eV."]}, "run_times": {"this_property": ["Our DFT code, r²SCAN single point with density of states (3 atoms, 10×10×10 k-mesh, 18×18×18 k-mesh for the density of states): 15 s on 4 vCPUs (AMD EPYC)."]}}